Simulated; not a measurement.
{"formula": "Ba3As4", "space_group": "Fdd2", "property": "spin–orbit splittings at the band edges", "method": {"name": "r²SCAN with spin–orbit coupling", "program": "dft", "known_error": "In our tests on 11 semiconductors with no atom heavier than tellurium, r²SCAN's split-off energies were typically 5% under the measured ones (in Carrier and Wei, arXiv:cond-mat/0403409), while its gaps are usually too narrow, and its spin splittings have had only one test against measurement (Sakano et al., arXiv:1205.3005)."}, "notes": ["The bands, and so the gap, were made self-consistent with spin–orbit coupling, with no atom moved."], "caution": "The crystal's structure or ground state is in some doubt; see the notes after the results.", "values": {"r²SCAN_gap_without_the_coupling_eV": 0.63, "r²SCAN_gap_with_the_coupling_eV": 0.62, "valence_top_at": "Γ", "conduction_bottom_at": "Γ", "valence_spin_splitting_meV": 0, "valence_spin_splitting_coefficient_α_eV_Å": 0.08, "conduction_spin_splitting_meV": 0, "conduction_spin_splitting_coefficient_α_eV_Å": 0.07}, "structure": {"cell": {"a": 15.421, "b": 18.823, "c": 6.309}, "sites": [["Ba", "8a", 0, 0, 0], ["Ba", "16b", -0.001, 0.1675, 0.4907], ["As", "16b", 0.083, 0.0002, 0.4967], ["As", "16b", 0.0901, 0.3288, 0.498]], "relaxed_in": "r²SCAN+rVV10", "starting_structure": "a calculated one, made by putting other elements into a structure from the Materials Project or the Crystallography Open Database and relaxing it with the learned potential PET-OMat"}, "ground_state": {"method": "r²SCAN+rVV10", "program": "dft", "energy_above_hull_meV_per_atom": 0, "magnetic_order": "none"}, "notes_on_the_results": {"notes": ["Without the coupling, neither edge is a threefold level that lies clear of the other bands, so no split-off energy is given.", "Spins at the valence edge: the band's two branches lie within 1 meV of each other. Near Γ they part by 2αk, with a linear coefficient α of 0.08 eV Å across [0 0 1] and next to nothing along it. The spins circle round the point at right angles to k, in Rashba's pattern. Their component along any one axis makes up at most 53% of their squared length, with each direction of k weighted by its splitting squared. Rashba's pattern makes up 100% of the spins' squared length, with the same weights.", "Spins at the conduction edge: the band's two branches lie within 1 meV of each other. Near Γ they part by 2αk, with a linear coefficient α of 0.07 eV Å along [1 0 0], under 0.05 along [0 1 0], and next to nothing at right angles to both. The spins circle round the point at right angles to k, in Rashba's pattern. Their component along any one axis makes up at most 73% of their squared length, with each direction of k weighted by its splitting squared. Rashba's pattern makes up 94% of the spins' squared length, with the same weights.", "The remaining notes are on the crystal's structure and ground state.", "At its size, the gap in r²SCAN+rVV10 is typically 20 to 40% too narrow, by our tests, and can be under half the real one."]}, "run_times": {"this_property": ["r²SCAN single point, 2 runs (14 atoms): 13 s (24 k-points) and 26 s (81 k-points) on 4 vCPUs (AMD EPYC).", "r²SCAN single point with band energies (14 atoms, 48 k-points, bands at 88 k-points): 29 s on 16 vCPUs (AMD EPYC).", "r²SCAN single point with band energies (14 atoms, 48 k-points, bands at 4 k-points): 32 s on 4 vCPUs (AMD EPYC).", "r²SCAN+SOC single point with band energies (14 atoms, 45 k-points, with a search for the band edges over many further k-points): 1.7 min on 16 vCPUs (AMD EPYC).", "Together these used 40 vCPU-minutes."]}}